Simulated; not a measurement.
{"formula": "CuGeAsS", "space_group": "R3m", "property": "point defect", "of": {"defect": "Ge on Cu's site"}, "method": {"name": "r²SCAN supercell at one k-point, searched from several starting structures in PBEsol, corrected for its size, and set against HSE06's band edges", "program": "VASP 6.6.1, with our DFT code for the band edges and the permittivity, and pydefect 0.10.1 for the correction", "known_error": "This sort of defect wasn't checked systematically, but donors' levels deeper than 0.1 eV were 0.4 eV from measured ones on average, and anion vacancies' 0.6 eV; formation energies were 0.5 eV off for Schottky and Frenkel pairs, nearly all in halides, and a like calculation of neutral oxygen vacancies was 0.8 eV off; those tests had no host whose gap r²SCAN closes."}, "notes": ["Charges from +3 to +1 were calculated, in a supercell of 48 atoms whose images lie 10.2 Å apart. There, at one mean-value k-point, away from Γ, VASP relaxed ten defect structures with PBEsol, and then, with r²SCAN, the best at each charge that the defect held. A relaxation stops, often at its first step in the second functional, once it is predicted to gain under 4 meV more in the first or 8 meV in the second, and that gain is counted. One that runs out of steps may have up to 50 meV left. The size correction (after Kumagai and Oba) uses a static permittivity of 11.7 to 11.8 by axis, from our DFT code's perturbation theory with r²SCAN. That functional gives this crystal next to no gap, so the permittivity is a rough one, from a coarse k-mesh that avoids the points of high symmetry, and with the response to a field in HSE06.", "The remaining notes are on the crystal's structure and ground state.", "r²SCAN puts Cu's and Ag's filled d levels too high, so such a compound's gap is typically 0.6 to 1.1 eV too narrow, and can close."], "caution": "Some of these results are doubtful; see the notes after them.", "structure": {"cell": {"a": 3.843, "c": 18.811}, "sites": [["Cu", "3a", 0, 0, 0], ["Ge", "3a", 0, 0, 0.4823], ["As", "3a", 0, 0, 0.8728], ["S", "3a", 0, 0, 0.3642]], "relaxed_in": "r²SCAN", "starting_structure": "a calculated one from the Alexandria database"}, "values": {"host_band_gap_eV": 0.39, "stable_charges": [1, 0], "further_charges_may_be_stable": true, "transition_levels": [{"charges": "+1/0", "above_valence_band_eV": 0.37, "below_conduction_band_eV": 0.02, "kind": "shallow donor"}], "formation_energy_with_fermi_level_at_valence_band_top_eV": {"+1": 1.58, "0": 1.95}, "formation_energy_with_fermi_level_in_mid_gap_eV": 1.77, "growth_for_these_energies": {"favours_the_defect": "most", "chemical_potentials_from_elements_at_0_K_eV": {"Ge": 0.0, "Cu": -0.28}, "in_equilibrium_with": ["solid GeAs from the Materials Project", "solid Cu₅Ge₂S₇ (structure by analogy)"]}, "opposite_growth": {"chemical_potentials_from_elements_at_0_K_eV": {"Ge": -0.25, "Cu": 0.0}, "in_equilibrium_with": ["elemental Cu", "solid Cu₃GeS₄ from Alexandria", "solid CuAs₁₀ (structure by analogy)"], "adds_to_formation_energy_eV": 0.53}}, "ground_state": {"method": "r²SCAN", "program": "our DFT code", "energy_above_hull_meV_per_atom": 0, "magnetic_order": "none"}, "notes_on_the_results": {"notes": ["Aligned by the mean electrostatic potential, HSE06's valence-band top lies 0.51 eV below r²SCAN's, and its conduction-band bottom 0.10 eV below r²SCAN's, whose bands overlap by 0.02 eV with the supercell's settings. Since its bands meet or nearly do, r²SCAN's edges needn't be the same states as HSE06's, so whatever rests on them is rough. Unless it is said below, a deep level stays put while those edges move, so its depth changes by that edge's shift.", "The level (+1/0) is shallow: no supercell had that charge, and a hydrogen-like model with a calculated band mass of 0.2 free-electron masses binds it by roughly 0.02 eV. It isn't clear whether one of its orbitals shifts with a band edge from r²SCAN to HSE06, which leaves its level (+2/+1) unsettled.", "At a charge of +2, with one unpaired electron and 55% of the atoms' spin on three S and one Ge, it has 3 S at 2.48 Å and 1 As at 2.62 Å, where Cu had 3 S at 2.29 Å and 1 As at 2.39 Å. At a charge of +1, it has 3 S at 2.44 Å and 3 Ge at 2.90 to 2.93 Å, where Cu had 3 S at 2.29 Å and 1 As at 2.39 Å (of which 1 As is now 3.39 Å away), and lies 1.0 Å off the site.", "No run was made at a charge of 0, so a deeper state there isn't ruled out. No run was made at a negative charge, since the search stops where PBEsol shows no level of the defect's own for more electrons, so such a state isn't ruled out. Not every starting structure settled in the search for a distortion that traps an electron at a charge of +3, so a lower state at a charge of +2 may have been missed.", "The energy at a charge of +2 turns on whether one of its orbitals shifts with a band edge from r²SCAN to HSE06, so neither that nor its levels are settled. Whether a charge more positive than +1 is stable isn't known, since that turns on an energy that this method can't give.", "These numbers aren't settled, and are only for information. With the Fermi level at the valence-band top, the formation energy came out at 1.78 eV at a charge of +3 and 1.55 eV at +2. Counted from the valence-band top, the runs put the level (+2/+1) at 0.03 eV.", "With so narrow a gap in r²SCAN the bands are far from parabolic, so the band mass is rough, and so is a shallow level's depth. Only the nearest neighbours are listed, so longer bonds may be left out."]}, "run_times": {"this_property": ["Our DFT code, r²SCAN single point, 2 runs (4 atoms): 3 s (108 k-points) and 12 s (2,916 k-points) on 4 vCPUs (AMD EPYC).", "Our DFT code, HSE06 single point with band energies, 3 runs (4 atoms, 196 k-points): from 29 s to 47 s (both of those: bands at 3 k-points) on 16 vCPUs (AMD EPYC), summing to 1.9 min.", "Our DFT code, HSE06 single point (4 atoms, 196 k-points): 29 s on 16 vCPUs (AMD EPYC).", "Our DFT code, r²SCAN single point with band energies (4 atoms, 256 k-points, bands at 4 k-points): 7 s on 4 vCPUs (AMD EPYC).", "Our DFT code, r²SCAN DFPT permittivity and Born charges with their ground state, stopped by an error (4 atoms, 108 k-points): 5 s on 16 vCPUs (AMD EPYC).", "Our DFT code, HSE06 DFPT permittivity and Born charges with their ground state (4 atoms, 108 k-points): 8.4 min on 16 vCPUs (AMD EPYC).", "Our DFT code, r²SCAN DFPT Γ-point phonons with their ground state (4 atoms, 108 k-points): 3.8 min on 4 vCPUs (AMD EPYC).", "pydefect, finite-size charge corrections, 13 runs: 1 to 2 s each on 4 vCPUs (AMD EPYC), summing to 18 s.", "Its runs, timed or not, include those on the perfect crystal, and any on an element, but not those behind its hull of competing phases."]}}